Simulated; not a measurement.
{"formula": "Hf7SiO16", "space_group": "P1", "property": "band gap under pressure", "method": {"name": "r²SCAN, from cells of slightly less and more volume with the shape and atoms relaxed, at 0 K", "program": "dft", "known_error": "In our tests of r²SCAN on nine mostly stiff crystals without moments, the gap's dE/d ln V was on average 1.0 eV from the measured one and its dE/dP 7 meV per GPa, though a soft crystal's error per GPa can be many times that."}, "notes": ["The slopes leave out spin–orbit coupling, which can change them.", "The remaining notes are on the crystal's structure and ground state.", "The gap in r²SCAN is typically 20 to 30% too narrow, by our tests."], "structure": {"cell": {"a": 7.308, "b": 7.363, "c": 10.115, "alpha": 84.46, "beta": 84.44, "gamma": 86.27}, "sites": [["Hf", "1a", 0, 0, 0], ["Hf", "1a", 0.001, 0.0224, 0.4892], ["Hf", "1a", 0.1693, 0.2613, 0.2176], ["Hf", "1a", 0.1904, 0.2367, 0.7384], ["Hf", "1a", 0.2032, 0.7298, 0.2293], ["Hf", "1a", 0.228, 0.7095, 0.7061], ["Hf", "1a", 0.4604, 0.0563, 0.499], ["Hf", "1a", 0.4912, 0.4981, 0.9871], ["Hf", "1a", 0.6586, 0.78, 0.2157], ["Hf", "1a", 0.6766, 0.7621, 0.7271], ["Hf", "1a", 0.7004, 0.2385, 0.2254], ["Hf", "1a", 0.7165, 0.2256, 0.7226], ["Hf", "1a", 0.9458, 0.5385, 0.4892], ["Hf", "1a", 0.9725, 0.5509, 0.9833], ["Si", "1a", 0.4914, 0.057, 0.9861], ["Si", "1a", 0.5122, 0.5315, 0.4725], ["O", "1a", 0.0369, 0.7957, 0.3961], ["O", "1a", 0.06, 0.7941, 0.8818], ["O", "1a", 0.1168, 0.48, 0.3279], ["O", "1a", 0.13, 0.9953, 0.1681], ["O", "1a", 0.1518, 0.4655, 0.8297], ["O", "1a", 0.1891, 0.9846, 0.6326], ["O", "1a", 0.2345, 0.5278, 0.0877], ["O", "1a", 0.2478, 0.1097, 0.388], ["O", "1a", 0.2744, 0.0879, 0.9194], ["O", "1a", 0.3, 0.5138, 0.5701], ["O", "1a", 0.4198, 0.6776, 0.3406], ["O", "1a", 0.4312, 0.6714, 0.8288], ["O", "1a", 0.4329, 0.2143, 0.121], ["O", "1a", 0.4512, 0.8421, 0.0863], ["O", "1a", 0.4522, 0.1922, 0.6634], ["O", "1a", 0.4861, 0.7906, 0.5844], ["O", "1a", 0.5375, 0.326, 0.4029], ["O", "1a", 0.5598, 0.2719, 0.898], ["O", "1a", 0.6256, 0.9634, 0.8525], ["O", "1a", 0.6275, 0.9909, 0.3338], ["O", "1a", 0.6497, 0.5068, 0.1398], ["O", "1a", 0.6636, 0.479, 0.6101], ["O", "1a", 0.7225, 0.034, 0.0823], ["O", "1a", 0.7237, 0.6118, 0.3886], ["O", "1a", 0.7485, 0.0155, 0.5985], ["O", "1a", 0.7515, 0.5719, 0.8809], ["O", "1a", 0.9094, 0.2049, 0.3439], ["O", "1a", 0.929, 0.736, 0.1285], ["O", "1a", 0.9363, 0.1663, 0.8379], ["O", "1a", 0.9498, 0.7017, 0.6426], ["O", "1a", 0.9559, 0.2952, 0.0901], ["O", "1a", 0.9846, 0.2883, 0.5984]], "relaxed_in": "r²SCAN", "starting_structure": "a calculated one from the Open Quantum Materials Database"}, "values": {"gap_slope_with_pressure_meV_per_GPa": null, "gap_slope_with_log_volume_eV": null, "least_direct_gap_slope_with_log_volume_eV": null, "hydrostatic_bulk_modulus_GPa": null}, "ground_state": {"method": "r²SCAN", "program": "dft", "energy_above_hull_meV_per_atom": 96, "band_gap_eV": 4.97, "band_gap_with_spin_orbit_eV": 4.96, "magnetic_order": "none"}, "notes_on_the_results": {"notes": ["Under pressure the structure rearranges, with atoms moving by up to 0.13 Å, so the numbers that follow may be far off, and don't count as results. With 2% less and more volume (steps of 0.02 in ln V), and the shape and atoms relaxed, the pressure changes by +3.61 and −3.27 GPa, which is a bulk modulus of 172 GPa. Each 1% of volume changes a by 0.24%, b by 0.48% and c by 0.32%, and the angles too. The r²SCAN gap changes by +14 meV when squeezed and by −85 meV when stretched. Those make no single slope, as the bottom of the conduction bands moves to another k-point when squeezed. The squeezed side alone gives a dE/d ln V of −0.71 eV and the stretched side −4.24, and neither counts as a result. The least direct gap is given no slope, since the cell folds the bands of a smaller one."]}, "run_times": {"this_property": ["r²SCAN relaxation in a fixed cell, 11 runs (48 atoms, 75 k-points): from 2.3 min (3 steps) to 4.6 min (6 steps) on 16 vCPUs (AMD EPYC), summing to 41 min.", "r²SCAN single point with band energies, 3 runs (48 atoms): from 51 s to 65 s (both of those: 18 k-points, bands at 49 k-points) on 16 vCPUs (AMD EPYC), summing to 2.9 min.", "Together these used 12 vCPU-hours."]}}